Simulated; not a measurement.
{"formula": "Cs2Li2CdCl6", "space_group": "C2/m", "property": "spin–orbit splittings at the band edges", "method": {"name": "r²SCAN with spin–orbit coupling", "program": "dft", "known_error": "In our tests on 11 semiconductors with no atom heavier than tellurium, r²SCAN's split-off energies were typically 5% under the measured ones (in Carrier and Wei, arXiv:cond-mat/0403409), while its gaps are usually too narrow, and its spin splittings have had only one test against measurement (Sakano et al., arXiv:1205.3005)."}, "notes": ["The bands, and so the gap, were made self-consistent with spin–orbit coupling, with no atom moved.", "The crystal has an inversion, which with time reversal keeps every level twofold, so no band's spins are split.", "Coordinates of k are in the reciprocal axes of the conventional cell.", "The remaining notes are on the crystal's structure and ground state.", "The gap of a halide in r²SCAN+rVV10 is typically 25 to 35% too narrow, by our tests."], "structure": {"cell": {"a": 12.863, "b": 7.32, "c": 7.451, "beta": 117.68}, "sites": [["Cs", "4i", 0.2237, 0, 0.6865], ["Li", "4i", 0.4212, 0, 0.2471], ["Cd", "2a", 0, 0, 0], ["Cl", "4i", 0.2334, 0, 0.1779], ["Cl", "8j", 0.0211, 0.245, 0.2692]], "relaxed_in": "r²SCAN+rVV10", "starting_structure": "a calculated one from the Alexandria database"}, "values": {"r²SCAN_gap_without_the_coupling_eV": 4.51, "r²SCAN_gap_with_the_coupling_eV": 4.51, "valence_top_at": "zone-boundary point k = (1, 0, 0)", "conduction_bottom_at": "Γ", "valence_spin_splitting_meV": 0, "valence_spin_splitting_coefficient_α_eV_Å": 0, "conduction_spin_splitting_meV": 0, "conduction_spin_splitting_coefficient_α_eV_Å": 0}, "ground_state": {"method": "r²SCAN+rVV10", "program": "dft", "energy_above_hull_meV_per_atom": 61, "magnetic_order": "none"}, "notes_on_the_results": {"notes": ["Without the coupling, neither edge is a threefold level that lies clear of the other bands, so no split-off energy is given."]}, "run_times": {"this_property": ["r²SCAN single point, 2 runs (11 atoms): 13 s (30 k-points) and 27 s (120 k-points) on 4 vCPUs (Intel Xeon).", "r²SCAN single point with band energies (11 atoms, 30 k-points, bands at 75 k-points): 11 s on 16 vCPUs (Intel Xeon).", "r²SCAN single point with band energies (11 atoms, 30 k-points, bands at 10 k-points): 7 s on 4 vCPUs (Intel Xeon).", "r²SCAN+SOC single point with band energies (11 atoms, 30 k-points, with a search for the band edges over many further k-points): 23 s on 16 vCPUs (Intel Xeon).", "Together these used 12 vCPU-minutes."]}}